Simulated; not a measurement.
{"material": "ScCu2", "space_group": "I4/mmm (139)", "method": "Plane-wave PAW DFT in our DFT code, on a perfect, fully ordered crystal, which may really be disordered, or stable only at another pressure or temperature. The main method, r²SCAN, relaxed it at 0 K within its space group, and searched its primitive cell for a lower electronic or magnetic state. Its Fermi surface is in r²SCAN, PBEsol, LAK (the meta-GGA of Lebeda, Aschebrock and Kümmel) and HSE06, all from that structure and any moments, with no further search. Spin–orbit coupling is left out unless it's named. The interpolated bands were cut into sheets at a row of energies, for a thermal mean at 295 K, and Chambers's formula was summed over the electrons' semiclassical orbits on them, without magnetic breakdown. Except in any section on phonons, the scattering isn't calculated. Every state is assumed to have either the same mean free path λ or the same relaxation time, whose size then cancels from the weak-field Hall coefficient.", "definitions": "The Hall tensor R is that of E = (R B) × J, and is negative for electrons. Its mean is a third of its trace. The Hall density is 1/|eR|, from that mean, and counts the carriers only for a single round pocket. ρλ is the resistivity times an equal path, and its mean is that of the mean conductivity. The Hall mobility is the size of the mean R over the mean resistivity, so in an anisotropic metal it mixes directions. It's left out where the anisotropy is extreme, or puts it above the mobility for every choice of axes. The ballistic conductance is per area of the named plane. x lies along a, y in the plane of a and b, and z at right angles to both.", "tests": "Our tests, as shares of a Hall tensor's largest component (or of 0.5e-10 m³/C, if that is more), for assumed scattering: in the main method, finer meshes and sheets moved about 4,000 metals' tensors at 0 K by a median 0.3%, about one in 100 by over 10%, and the worst by 56%. Our own sum over the triangles stands in for the orbits where the usual sheets failed, where ρλ differs over tenfold between directions, or where the tensors at 0 and 295 K lie very far apart. In PBEsol, VASP with BoltzTraP2 repeated 131 cells of up to 8 atoms within a median 2.5% for equal paths and 5% for equal times, though a tenth were over about 20% off, and the worst 73%. The finer settings moved the mean transverse magnetoresistance at 100 T nm by a median 0.3% of itself and up to 20%, where it's over 0.001%. HSE06's k-mesh is twice as coarse as the others', and neither it nor the phonons' meshes were tested.", "lab_check": "Our Hall coefficients missed their lab check, which was fixed beforehand for equal paths. In 15 nonmagnetic compounds at room temperature, two of them silicides and none an aluminide, the main method's differed from the measured ones by a median 59%, with one sign wrong, and 5 of 14 elements' signs were wrong too. For equal times the compounds' differed by 57%, with no sign wrong. With the phonons' own scattering they differed by 39%, with no sign wrong, in the 14 that gave a value. Most of the measurements are of films or were read off figures, and three doubtful ones were left out. Other studies of three of our worst misses, which we looked for only afterwards, differ from those used by up to tenfold and lie nearer to ours, so these figures may overstate our errors up to twofold.", "series": ["Crystals in I4/mmm with 1 Sc and 2 X in the primitive cell: Hall coefficients"], "with_the_phonons'_scattering": {"method": "The linearised Boltzmann equation was solved at 295 K, at each functional's own 0 K lattice and without spin–orbit coupling, with harmonic phonons and their couplings from density-functional perturbation theory. It leaves out thermal expansion, anharmonicity, defects and all other scattering. The mean free path is ρλ over the resistivity, averaged over three axes.", "by_method": {"r²SCAN": {"Hall_coefficient_1e-10_m3_C": {"field along a": -2.23, "field along c": 1.57, "mean": -0.964}, "resistivity_uohm_cm": {"along a": 11.9, "along c": 14.4, "mean": 12.6}, "mean_free_path_nm": 11.0, "Hall_mobility_cm2_V_s": 7.6, "cell_lengths_A": [3.269, 3.269, 8.328]}, "PBEsol": {"Hall_coefficient_1e-10_m3_C": {"field along a": -2.12, "field along c": 1.5, "mean": -0.908}, "resistivity_uohm_cm": {"along a": 11.2, "along c": 13.6, "mean": 11.9}, "mean_free_path_nm": 11.3, "Hall_mobility_cm2_V_s": 7.7, "cell_lengths_A": [3.251, 3.251, 8.246]}, "RPBE": {"Hall_coefficient_1e-10_m3_C": {"field along a": -2.39, "field along c": 1.38, "mean": -1.13}, "resistivity_uohm_cm": {"along a": 11.9, "along c": 12.8, "mean": 12.2}, "mean_free_path_nm": 11.6, "Hall_mobility_cm2_V_s": 9.3, "cell_lengths_A": [3.348, 3.348, 8.473]}}, "the_resistivity's_lab_check": "This method missed its lab check. At room temperature the main method differed from the measured phonon-limited resistivities of 10 compounds by a factor of 1.6 on average (7 too low). Studies of one compound can differ by 70%. It differed from 16 less certain values, most of which include defects' resistance, by a factor of 1.9 on average (15 too low)."}, "Hall_coefficient_at_295_K_for_assumed_scattering_1e-10_m3_C": {"r²SCAN": {"equal_mean_free_paths": {"field along a": -1.72, "field along c": 2.55, "mean": -0.297}, "equal_relaxation_times": {"field along a": -2.58, "field along c": 1.29, "mean": -1.29}}, "PBEsol": {"equal_mean_free_paths": {"field along a": -2.13, "field along c": 2.5, "mean": -0.587}, "equal_relaxation_times": {"field along a": -2.48, "field along c": 1.22, "mean": -1.25}}, "LAK": {"equal_mean_free_paths": {"field along a": -1.49, "field along c": 2.58, "mean": -0.132}, "equal_relaxation_times": {"field along a": -2.7, "field along c": 1.4, "mean": -1.33}}, "HSE06": {"equal_mean_free_paths": {"field along a": -1.33, "field along c": 2.51, "mean": -0.051}, "equal_relaxation_times": {"field along a": -2.67, "field along c": 1.17, "mean": -1.39}}}, "its_mean_for_equal_paths": {"sign": "All 4 methods with a value have it negative, though they share that assumption.", "range_across_methods_1e-10_m3_C": 0.536, "as_percent_of_their_mean_size": 200.0}, "from_that_mean": {"r²SCAN": {"sign": "as of electrons", "Hall_density_1e22_per_cm3": 21.0, "Hall_density_per_atom": 3.12, "Hall_mobility_for_each_nm_of_path_cm2_V_s": 0.213}, "PBEsol": {"sign": "as of electrons", "Hall_density_1e22_per_cm3": 10.6, "Hall_density_per_atom": 1.58, "Hall_mobility_for_each_nm_of_path_cm2_V_s": 0.434}}, "by_band_in_r²SCAN_for_equal_paths": {"about": "The bands near the Fermi level, upwards in energy, but for those with next to no part. Two that a screw axis sticks together on a face of the zone count as one.", "bands": [{"percent_of_the_conductivity": 0.0, "part_of_the_mean_Hall_coefficient_1e-10_m3_C": 0.009}, {"percent_of_the_conductivity": 100.0, "part_of_the_mean_Hall_coefficient_1e-10_m3_C": -0.306}]}, "magnetoresistance": {"about": "The rise of the resistivity in a field, in % and to no finer than 0.001, for equal paths. It depends only on the field times the path. A mean is over fields and currents along x, y and z. These values have no lab check.", "transverse_mean": {"r²SCAN": {"100 T nm": 0.49, "1000 T nm": 19.0}, "PBEsol": {"100 T nm": 0.51, "1000 T nm": 20.0}, "LAK": {"100 T nm": 0.49, "1000 T nm": 18.0}, "HSE06": {"100 T nm": 0.45, "1000 T nm": 18.0}}, "longitudinal_mean": {"r²SCAN": {"100 T nm": 0.23, "1000 T nm": 11.0}, "PBEsol": {"100 T nm": 0.24, "1000 T nm": 11.0}, "LAK": {"100 T nm": 0.21, "1000 T nm": 10.0}, "HSE06": {"100 T nm": 0.2, "1000 T nm": 9.9}}, "in_r²SCAN_at_100_T_nm": {"field along x": {"current along x": 0.22, "current along y": 0.48, "current along z": 0.76}, "field along y": {"current along x": 0.48, "current along y": 0.22, "current along z": 0.76}, "field along z": {"current along x": 0.25, "current along y": 0.25, "current along z": 0.24}}}, "Fermi_surface": {"r²SCAN": {"rho_lambda_1e-16_ohm_m2": {"along a": 13.2, "along c": 15.9, "mean": 14.0}, "mean_speed_1e5_m_s": 6.29, "ballistic_conductance_1e15_S_m2": {"(001)": 0.47, "(100)": 0.533, "(110)": 0.573, "(101)": 0.538, "(111)": 0.567}}, "PBEsol": {"rho_lambda_1e-16_ohm_m2": {"along a": 12.7, "along c": 15.5, "mean": 13.5}, "mean_speed_1e5_m_s": 5.87, "ballistic_conductance_1e15_S_m2": {"(001)": 0.488, "(100)": 0.553, "(110)": 0.593, "(101)": 0.557, "(111)": 0.586}}, "LAK": {"rho_lambda_1e-16_ohm_m2": {"along a": 13.5, "along c": 16.5, "mean": 14.3}, "mean_speed_1e5_m_s": 6.39, "ballistic_conductance_1e15_S_m2": {"(001)": 0.451, "(100)": 0.518, "(110)": 0.561, "(101)": 0.523, "(111)": 0.554}}, "HSE06": {"rho_lambda_1e-16_ohm_m2": {"along a": 13.6, "along c": 15.5, "mean": 14.1}, "mean_speed_1e5_m_s": 7.57, "ballistic_conductance_1e15_S_m2": {"(001)": 0.472, "(100)": 0.517, "(110)": 0.561, "(101)": 0.526, "(111)": 0.556}}}, "at_0_K": {"Hall_coefficient_1e-10_m3_C": {"r²SCAN": {"equal_mean_free_paths": {"field along a": -1.7, "field along c": 2.65, "mean": -0.246}, "equal_relaxation_times": {"field along a": -2.53, "field along c": 1.29, "mean": -1.26}}}, "largest_change_of_a_component_with_finer_meshes_and_sheets_in_r²SCAN": {"equal_mean_free_paths": {"1e-10_m3_C": 0.002, "percent_of_the_largest_component": 0.1}, "equal_relaxation_times": {"1e-10_m3_C": 0.003, "percent_of_the_largest_component": 0.1}}}, "copper_calculated_likewise": {"Hall_coefficient_at_295_K_1e-10_m3_C": {"with_the_phonons'_scattering": {"r²SCAN": -0.399, "PBEsol": -0.389, "RPBE": -0.477}, "equal_mean_free_paths": {"r²SCAN": -0.357, "PBEsol": -0.358, "LAK": -0.35, "HSE06": -0.375}, "equal_relaxation_times": {"r²SCAN": -0.452, "PBEsol": -0.453, "LAK": -0.444, "HSE06": -0.472}}, "transverse_magnetoresistance_at_100_T_nm_percent": {"r²SCAN": 0.027, "PBEsol": 0.027, "LAK": 0.027, "HSE06": 0.028}}, "structure_in_r²SCAN": {"conventional_cell": {"lengths_A": [3.2691, 3.2691, 8.3282], "angles_deg": [90.0, 90.0, 90.0]}, "primitive_vectors_A": [[-1.6345, 1.6345, 4.1641], [1.6345, -1.6345, 4.1641], [1.6345, 1.6345, -4.1641]], "fractional_sites": [["Sc", 0.0, 0.0, 0.0], ["Cu", 0.3253, 0.3253, 0.0], ["Cu", 0.6747, 0.6747, 0.0]]}, "run_times": ["r²SCAN relaxation of the crystal, with a search for lower electronic states, in our DFT code (3 atoms): 204 s on 32 vCPUs (AMD EPYC).", "r²SCAN Fermi sheets at 295 K, with their orbits in a magnetic field, in our DFT code (3 atoms): 57 s on 16 vCPUs (Intel Xeon).", "r²SCAN Fermi sheets at 0 K, with their orbits in a magnetic field, in our DFT code, 2 runs (3 atoms): 24 to 63 s each on 16 vCPUs (AMD EPYC 9755, Intel Xeon).", "PBEsol Fermi sheets at 295 K, with their orbits in a magnetic field, in our DFT code (3 atoms): 92 s on 16 vCPUs (AMD EPYC 9755).", "LAK Fermi sheets at 295 K, with their orbits in a magnetic field, in our DFT code (3 atoms): 37 s on 16 vCPUs (AMD EPYC).", "HSE06 Fermi sheets at 295 K, with their orbits in a magnetic field, in our DFT code (3 atoms): 46 s on 16 vCPUs (AMD EPYC).", "r²SCAN phonons and their Hall coefficient, in our DFT code (3 atoms): 2,090 s on 32 vCPUs (Intel Xeon).", "PBEsol relaxation of the crystal, with a search for lower electronic states, in our DFT code (3 atoms): 206 s on 32 vCPUs (AMD EPYC 9755).", "PBEsol phonons and their Hall coefficient, in our DFT code (3 atoms): 694 s on 32 vCPUs (Intel Xeon).", "RPBE relaxation of the crystal, with a search for lower electronic states, in our DFT code (3 atoms): 336 s on 32 vCPUs (Intel Xeon).", "RPBE phonons and their Hall coefficient, in our DFT code (3 atoms): 1,075 s on 32 vCPUs (Intel Xeon)."]}